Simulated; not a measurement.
{"formula": "CoNb3(PO4)6", "space_group": "P1", "property": "band gap and magnetic moments under pressure", "method": {"name": "r²SCAN+U (U = 2.3 eV on Co), from cells of slightly less and more volume with the shape and atoms relaxed, at 0 K", "program": "dft", "known_error": "In our tests of r²SCAN on nine mostly stiff crystals without moments, the gap's dE/d ln V was on average 1.0 eV from the measured one and its dE/dP 7 meV per GPa, though a soft crystal's error per GPa can be many times that, and those tests say nothing of a magnet's slopes."}, "notes": ["The remaining notes are on the crystal's structure and ground state.", "In our tests on oxides, the gap in r²SCAN with a U missed measured ones by 0.5 eV on average, and was about as often too wide as too narrow.", "r²SCAN+U can choose the wrong magnetic order, or give one to a crystal that really has none.", "With a U, an order of the d orbitals can distort a crystal far more than it really does."], "caution": "The crystal's structure or ground state is in some doubt; see the notes after the results.", "values": {"gap_slope_with_pressure_meV_per_GPa": null, "gap_slope_with_log_volume_eV": null, "least_direct_gap_slope_with_log_volume_eV": null, "log_moment_slope_with_log_volume": null, "hydrostatic_bulk_modulus_GPa": null}, "structure": {"cell": {"a": 8.62, "b": 8.632, "c": 8.903, "alpha": 90.33, "beta": 118.66, "gamma": 119.93}, "sites": [["Co", "1a", 0, 0, 0], ["Nb", "1a", 0.4298, 0.7163, 0.1456], ["Nb", "1a", 0.4351, 0.2202, 0.6516], ["Nb", "1a", 0.997, 0.4997, 0.4963], ["P", "1a", 0.2044, 0.8268, 0.3141], ["P", "1a", 0.2121, 0.8936, 0.8268], ["P", "1a", 0.4897, 0.3826, 0.315], ["P", "1a", 0.5047, 0.6178, 0.8232], ["P", "1a", 0.9333, 0.3204, 0.8233], ["P", "1a", 0.9349, 0.1098, 0.3149], ["O", "1a", 0.0443, 0.8379, 0.1519], ["O", "1a", 0.056, 0.9021, 0.8519], ["O", "1a", 0.0824, 0.6455, 0.3529], ["O", "1a", 0.0871, 0.7288, 0.6565], ["O", "1a", 0.1221, 0.505, 0.9841], ["O", "1a", 0.1327, 0.145, 0.4898], ["O", "1a", 0.291, 0.5653, 0.6533], ["O", "1a", 0.3141, 0.2084, 0.1553], ["O", "1a", 0.3459, 0.994, 0.4876], ["O", "1a", 0.3525, 0.0752, 0.7979], ["O", "1a", 0.3621, 0.8114, 0.2877], ["O", "1a", 0.3684, 0.8689, 0.9885], ["O", "1a", 0.4772, 0.5546, 0.287], ["O", "1a", 0.4844, 0.6237, 0.9858], ["O", "1a", 0.4994, 0.3605, 0.4902], ["O", "1a", 0.5178, 0.4477, 0.7981], ["O", "1a", 0.6883, 0.7976, 0.8437], ["O", "1a", 0.7088, 0.4416, 0.3507], ["O", "1a", 0.7253, 0.2842, 0.798], ["O", "1a", 0.735, 0.9271, 0.2876], ["O", "1a", 0.9121, 0.2715, 0.3461], ["O", "1a", 0.9237, 0.3603, 0.6515], ["O", "1a", 0.9473, 0.1567, 0.8458], ["O", "1a", 0.9495, 0.1034, 0.154]], "relaxed_in": "r²SCAN+U (U = 2.3 eV on Co)", "starting_structure": "a calculated one from the Materials Project"}, "ground_state": {"method": "r²SCAN+U", "program": "dft", "energy_above_hull_meV_per_atom": 0, "band_gap_eV": 1.93, "magnetic_order": "ferromagnetic", "kind_of_order_is_decided_in_this_method": false}, "notes_on_the_results": {"notes": ["Under pressure the cell's shape doesn't follow smoothly, so the numbers that follow may be far off, and don't count as results. With 2% less and more volume (steps of 0.02 in ln V), and the shape and atoms relaxed, in the same magnetic order, the pressure changes by +1.33 and −1.40 GPa, which is a bulk modulus of 68.1 GPa. Each 1% of volume changes a by 0.21%, b by 0.19% and c by 0.65%, and the angles too. The r²SCAN+U gap changes by +82 meV when squeezed and by −156 meV when stretched. Those make no single slope. The squeezed side alone gives a dE/d ln V of −4.11 eV and the stretched side −7.78, and neither counts as a result. The least direct gap changes by +86 meV when squeezed and by −161 meV when stretched. Those make no single slope. The squeezed side alone gives a dE/d ln V of −4.29 eV and the stretched side −8.07, and neither counts as a result. The integral of the spin density's size, which is 0.12 μB per atom, changes by −0.02% when squeezed and by +0.03% when stretched, so d ln m/d ln V is 0.01. The net moment doesn't change.", "The remaining notes are on the crystal's structure and ground state.", "The crystal's structure is within 0.1 Å of space group R3.", "The crystal's relaxation began in space group R3 with 34 atoms in the primitive cell, and didn't keep that symmetry.", "The magnetic order is undecided, since the lowest states are too close to rank with confidence. The spins lie 8.6 Å or more apart and hardly couple, so they would be paramagnetic at all but the lowest temperatures."]}, "run_times": {"this_property": ["r²SCAN+U relaxation in a fixed cell, 11 runs (34 atoms, 108 k-points, spin-polarised): from 1.9 min (1 step) to 21 min (7 steps) on 16 vCPUs, summing to 2.0 h.", "r²SCAN+U single point with band energies, 3 runs (34 atoms, 108 k-points, bands at 51 k-points, spin-polarised): 1.8 to 3.1 min each on 16 vCPUs (AMD EPYC), summing to 7.4 min.", "Together these used 34 vCPU-hours."]}}